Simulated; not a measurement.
{"formula": "Hf3Ru3Ge2Si", "space_group": "P-62m", "property": "orbital make-up of the electronic states", "method": {"name": "r²SCAN, with Löwdin's projections of the states", "program": "our DFT code", "known_error": "In our tests on 61 crystals, our DFT code and VASP agreed within 0.05 eV on a centre and 1 point on a share nine times in ten, but another choice of orbitals often changes a share by 10 to 60% of itself, and typically moves a centre by 0.1 eV, or by 0.3 for an early metal's d and 0.7 for a metal's p."}, "notes": ["Our DFT code projects the states on free atoms' orbitals, made orthogonal by Löwdin's method, and our own script averages over energy, so counts and shares are approximate.", "A shell's centre is the mean energy of the middle 80% of its filled states, over all its element's atoms, and its marks are the means around their 10% and 90% points. Its count includes its share of the bonds, so a formally empty shell has one too.", "Energies are from the Fermi level, and states are counted down to −12 eV, or −17 for Hf 5d, Ge 4s, Ge 4p and Si 3p. A shell may have gaps between its marks, so its centre is a mean and needn't be a level. Weight in a distant band can pull a mark far out, and the centre too.", "Densities of states are of both spins, and are converged to about 5%, except beside narrow peaks and in dips. Those at the Fermi level are averaged over about 0.1 eV, so beside a steep edge they take in its tail.", "The rest of the states lies in shells that aren't named, such as most elements' outer s, or in no orbital, as between the atoms. Most metals' empty p shells aren't projected on, so their neighbours' counts and shares take in part of that weight.", "These states are calculated without spin–orbit coupling, which would split Hf 5d."], "structure": {"cell": {"a": 6.718, "c": 3.661}, "sites": [["Hf", "3f", 0.4093, 0, 0], ["Ru", "3g", 0.7586, 0, 0.5], ["Ge", "2d", "1/3", "2/3", 0.5], ["Si", "1a", 0, 0, 0]], "relaxed_in": "r²SCAN", "starting_structure": "a calculated one from the Open Quantum Materials Database"}, "values": {"filled_shells": {"Hf 5d": {"electrons_per_atom": 3.0, "centre_eV": -3.12, "lower_mark_eV": -7.5, "upper_mark_eV": -1.0}, "Ru 4d": {"electrons_per_atom": 7.4, "centre_eV": -2.87, "lower_mark_eV": -5.3, "upper_mark_eV": -1.1}, "Ge 4s": {"electrons_per_atom": 1.2, "centre_eV": -9.94, "lower_mark_eV": -11.0, "upper_mark_eV": -6.6}, "Ge 4p": {"electrons_per_atom": 3.1, "centre_eV": -3.83, "lower_mark_eV": -6.1, "upper_mark_eV": -1.5}, "Si 3p": {"electrons_per_atom": 2.7, "centre_eV": -4.5, "lower_mark_eV": -6.2, "upper_mark_eV": -1.8}}, "states_at_the_fermi_level_per_eV_per_atom": 0.38, "mean_states_per_eV_per_atom_in_ranges_from_the_fermi_level": {"−1.5 to 0 eV": 0.48, "−0.3 to 0 eV": 0.3, "0 to 0.3 eV": 0.5, "0 to 1.5 eV": 0.56}, "shares_at_the_fermi_level_percent": {"Ru 4d": 42, "Hf 5d": 36, "Ge 4p": 9, "Si 3p": 6, "Ge 4s": 1, "the rest": 7}, "states_at_the_fermi_level_per_eV_per_atom_of_its_element": {"Hf 5d": 0.41, "Ru 4d": 0.48, "Ge 4s": 0.009, "Ge 4p": 0.16, "Si 3p": 0.2}}, "ground_state": {"method": "r²SCAN", "program": "our DFT code", "energy_above_hull_meV_per_atom": 0, "magnetic_order": "none"}, "notes_on_the_results": {"notes": ["Within 1.5 eV of the Fermi level the density of states, per eV and atom and averaged over about 0.1 eV, is highest (1.17) at the lower end of that range. Within 1.5 eV of the Fermi level it is lowest (0.26) at −0.30 eV."]}, "run_times": {"this_property": ["Our DFT code, r²SCAN single point with density of states (9 atoms, 360 k-points, 2,592-point k-mesh for the density of states): 31 s on 16 vCPUs (AMD EPYC)."]}}